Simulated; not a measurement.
{"formula": "RbGa3Br8", "space_group": "C2/m", "property": "band gap", "method": {"name": "HSE06, without phonons or spin–orbit coupling, but for the values that name the coupling", "program": "dft"}, "notes": ["HSE06's band edges were sought on its k-mesh, at points where the ground state's bands lie at or near their edges, and where its own levels pointed to a narrower gap. So a place that symmetry doesn't fix is usually taken from those bands, and is only rough.", "Coordinates of k are in the reciprocal axes of the conventional cell."], "structure": {"cell": {"a": 10.586, "b": 7.571, "c": 10.539, "beta": 94.78}, "sites": [["Rb", "2a", 0, 0, 0], ["Ga", "2c", 0, 0, 0.5], ["Ga", "4i", 0.4247, 0, 0.7362], ["Br", "4i", 0.2972, 0, 0.5457], ["Br", "4i", 0.3248, 0, 0.9257], ["Br", "8j", 0.0569, 0.2506, 0.738]], "relaxed_in": "r²SCAN+rVV10", "starting_structure": "a calculated one from the Alexandria database"}, "values": {"band_gap_eV": 4.06, "gap_type": "indirect", "valence_top_at": "near k = (0.13, 0.36, 0.09)", "conduction_bottom_at": "zone-boundary point k = (0, 0, 0.5)", "least_direct_gap_eV": 4.1, "least_direct_gap_at": "zone-boundary point k = (0, 0, 0.5)", "band_gap_with_spin_orbit_eV": 4.04}, "ground_state": {"method": "r²SCAN+rVV10", "program": "dft", "energy_above_hull_meV_per_atom": 48, "band_gap_eV": 3.45, "magnetic_order": "none"}, "notes_on_the_results": {"notes": ["The gap with spin–orbit coupling is HSE06's, less the 0.02 eV that the coupling takes from the gap in r²SCAN on this structure."], "on_the_method": {"known_error": "In our tests on ten ionic halides to which it gave 4 to 6 eV, HSE06 was 1.1 to 2.6 eV narrower than the measured band gap."}}, "run_times": {"this_property": ["HSE06 single point with band energies (12 atoms, 16 k-points, bands at 6 k-points): 17 s on 16 vCPUs (AMD EPYC).", "r²SCAN single point, 2 runs (12 atoms): 12 s (30 k-points) and 19 s (96 k-points) on 4 vCPUs (Intel Xeon).", "r²SCAN single point with band energies (12 atoms, 30 k-points, bands at 44 k-points): 8 s on 16 vCPUs (AMD EPYC).", "r²SCAN single point with band energies (12 atoms, 30 k-points, bands at 34 k-points): 10 s on 4 vCPUs (AMD EPYC).", "r²SCAN+SOC single point with band energies (12 atoms, 30 k-points, with a search for the band edges over many further k-points): 15 s on 16 vCPUs (AMD EPYC).", "Together these used 13 vCPU-minutes.", "Of these, the runs added for a study of the band edges with spin–orbit coupling (methods run: r²SCAN, r²SCAN+SOC) used 8.9 vCPU-minutes.", "A calculation may also rest on runs that weren't added for it."]}}